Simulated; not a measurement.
{"material": "amorphous SiO₂/largely crystalline HfO₂ with an oxide layer of V, at 10.9×10¹⁴ cations/cm²", "family": "thinner and thicker dipole layers between amorphous silica and largely crystalline hafnia", "design": {"dopant": "V", "codopant": null, "share": 50, "cations": 12}, "added_cations_1e14_per_cm2": {"V": 10.88}, "method": "Learned potentials made this structure. NEP89 quenched the two films, and PET-MAD relaxed them, and then, with every mass set to 25 u, melted the middle of the stack at 5000 K, held it at 3200 K for 4.5 ps, cooled it to 1400 K in 9 ps and then to 100 K, and relaxed it. r²SCAN at 500 eV (PAW, Γ point, dipole correction) then relaxed it for up to 12 steps, towards 0.12 eV/Å. Atoms tagged 0 stayed where the potentials put them, and those tagged 2 moved as one body. The undoped stacks' and crystalline oxides' values were calculated beforehand in the DFT code, with the same PAW files. A threshold shift is the vacuum step of a blank, which is the same stack with a layer of HfO₂, less this stack's. Each film's order is measured by the strongest Bragg peak of its outermost 12 cations, which is 1 in a perfect crystal. With only that many atoms, even a glass has a sizeable peak by chance. They are mostly atoms that are held during the melt, so either film can be less ordered nearer the layer. A cell counts only if a chain of bonds to oxygen joins the silica to the hafnia. By our own rule, a bond is within 1.25 times the sum of two covalent radii, or 3.1 Å for Ag, Cd, Hg, Tl, Pb, Bi and Po. This test wasn't applied to the blank's cells, or to those of the check against measurements. The blank's layer has as many cations as this one. What HSE06 adds to the blank is taken from a blank with eight.", "check_against_measurements": "At this dose the method failed its check. With La, Al and Y, mean shifts from the blank were 0.37 V off, where predicting no shift gives 0.29, though the three came out in the measured order. From the stack with no layer, which wasn't the check's zero, they were 0.20 V off. The measured values were interpolated or scaled from other doses, and the other elements and quantities are unchecked at this one. No measured shift was compared for V.", "limits": "There is no silicon channel, gate metal or fixed charge, and the layer was put at the interface by hand. The potentials have no explicit long-range electrostatics. PET-MAD's energies favour large dipoles more than r²SCAN's do, so it probably exaggerates differences between layers. The slab's free faces can set its gap. The melt's height is fixed by an assumed volume for each oxide, which the added thickness mostly repeats.", "zero_of_the_shifts": "The blank only adds HfO₂ to HfO₂, which should shift nothing, yet its vacuum step lies 0.41 ± 0.05 V from that of the stack with no layer, for an unknown cause. So the zero of these shifts is unsure by about that much, and those from the blank were mostly more negative than the measured ones.", "threshold_shift_of_all_cells_V": {"mean": -0.652, "standard_error": 0.079, "cells": 111, "mean_from_the_stack_with_no_layer": -0.259}, "r2SCAN": {"vacuum_step_hafnia_less_silica_eV": -0.716, "slab_gap_eV": 1.478, "highest_filled_state_shares": {"O": 0.95, "Si": 0.0, "Hf": 0.05, "V": 0.0}, "lowest_empty_state_shares": {"O": 0.23, "Si": 0.01, "Hf": 0.0, "V": 0.76}, "threshold_shift_V": -0.541, "largest_force_left_eV_per_angstrom": 0.088, "dopants": {"V": {"effective_coordination_number": 3.8, "oxygen_bond_angstrom": 1.712, "share_of_its_oxygens_on_Si": 0.31, "share_of_its_oxygens_on_Hf": 0.38}}, "strongest_Bragg_peak_of_the_outermost": {"Hf": 1.0, "Si": 0.38}, "fewest_bonds_to_cut_to_part_the_films": 4, "Si_O_Si_bridges": 41, "oxygens_on_one_Si": 14, "O_O_bonds": 0}, "HSE06_on_that_structure": {"vacuum_step_hafnia_less_silica_eV": -0.751, "slab_gap_eV": 2.621}, "structure_from_the_learned_potentials": {"cell_angstrom": [10.5, 10.5, 32.0], "elements": "O Si Si O O Si Si O O Si O O Si O O O O O Si O O O O O O O O O Si O O Si O O O Si Si O O O Si O O O Si O O Si O O Si Si Si O Si O O O O Si O O Si Si Si O Si Si O O O O Hf Hf O Hf Hf O O O Hf Hf O O O O O O O O O O Hf O O O Hf Hf Hf O O O O O O Hf O Hf O O O O O O O O O Hf Hf Hf O O O Hf O O O Hf O O Hf Hf Hf O O Hf O O Hf O O Hf O Hf O O O O V O V O V O V O O O O O O O O O O V V O O O O V O V O O O O O O V V O V O V", "tags": "100010111110100100110000101010101110111100001000010111000110101000100110121112112212122212122221121221112221121211222221211111121211212222111122111111111111111111111111111111111111111111", "positions_angstrom": [[10.221, 0.13, 10.115], [2.773, 7.508, 6.266], [5.548, 6.995, 7.07], [3.584, 1.217, 8.011], [7.258, 9.924, 15.749], [3.217, 6.475, 8.776], [9.953, 5.408, 10.824], [8.663, 1.619, 11.771], [2.81, 10.103, 9.945], [2.412, 8.626, 10.547], [8.493, 2.433, 9.312], [2.497, 7.604, 7.865], [9.682, 0.34, 11.636], [8.548, 8.969, 6.108], [0.393, 4.509, 6.844], [10.054, 7.569, 13.831], [6.854, 7.806, 7.582], [10.115, 5.268, 9.207], [4.05, 0.467, 9.324], [3.229, 5.274, 12.688], [9.142, 8.653, 8.678], [6.147, 5.694, 6.308], [2.276, 0.732, 5.878], [8.913, 0.657, 7.645], [0.872, 5.26, 11.593], [10.33, 0.14, 5.5], [7.368, 0.122, 9.921], [8.212, 4.478, 7.552], [9.975, 7.065, 17.835], [4.796, 1.503, 5.728], [9.024, 4.175, 11.296], [2.027, 4.667, 6.798], [3.137, 7.177, 10.248], [6.545, 8.155, 10.721], [4.74, 1.808, 9.986], [0.05, 9.358, 9.098], [5.335, 3.297, 9.702], [0.894, 8.358, 10.043], [2.554, 8.807, 12.148], [9.835, 10.458, 15.965], [6.69, 4.342, 7.009], [7.545, 0.778, 5.384], [4.416, 7.71, 6.113], [2.776, 3.269, 6.388], [6.079, 9.708, 10.382], [5.593, 3.934, 8.151], [2.401, 5.958, 5.83], [9.656, 5.201, 7.66], [9.346, 6.672, 7.049], [5.15, 10.143, 11.599], [8.824, 0.057, 6.113], [1.709, 4.8, 12.896], [9.079, 7.861, 12.556], [9.09, 9.407, 12.12], [1.202, 10.078, 6.206], [2.55, 5.073, 8.286], [4.798, 6.534, 8.43], [9.313, 6.82, 11.328], [4.312, 4.294, 10.494], [6.364, 1.635, 6.141], [6.644, 3.312, 10.692], [6.475, 1.238, 7.724], [8.198, 2.882, 10.842], [3.366, 1.736, 6.495], [7.773, 1.135, 8.707], [0.888, 9.844, 7.796], [4.576, 4.652, 12.059], [8.456, 7.984, 7.374], [6.737, 3.186, 5.896], [5.035, 3.431, 13.024], [5.139, 9.783, 9.048], [1.851, 8.677, 5.612], [4.593, 3.124, 22.547], [4.553, 2.203, 26.19], [1.899, 7.675, 20.403], [8.095, 2.989, 22.552], [1.078, 8.781, 22.422], [2.802, 1.055, 26.614], [9.876, 2.166, 22.508], [7.728, 6.776, 21.962], [2.8, 10.12, 25.086], [6.305, 10.119, 25.085], [5.699, 4.912, 15.238], [4.553, 3.456, 24.608], [6.577, 3.718, 19.251], [6.305, 8.746, 26.555], [9.803, 8.745, 26.566], [8.064, 8.708, 24.603], [6.444, 2.216, 15.437], [2.801, 6.307, 26.615], [1.081, 10.089, 20.993], [4.553, 0.731, 24.799], [9.8, 4.865, 25.091], [8.052, 5.984, 24.795], [6.304, 1.054, 26.613], [7.91, 1.648, 20.598], [8.214, 8.661, 22.494], [4.552, 7.454, 26.187], [2.941, 5.929, 21.342], [1.045, 8.708, 24.603], [8.055, 3.458, 24.606], [9.781, 9.813, 23.025], [10.079, 7.492, 22.126], [6.292, 2.111, 22.68], [1.052, 0.735, 24.798], [2.799, 4.867, 25.093], [4.551, 5.981, 24.8], [0.984, 3.317, 22.438], [6.158, 4.666, 22.935], [6.304, 3.496, 26.561], [4.303, 2.018, 20.731], [8.055, 0.734, 24.795], [8.936, 8.417, 17.723], [6.768, 6.721, 19.357], [1.052, 3.456, 24.611], [2.798, 8.747, 26.555], [6.302, 6.306, 26.614], [8.055, 2.201, 26.188], [6.302, 4.868, 25.09], [6.368, 5.555, 21.097], [4.554, 8.706, 24.603], [3.652, 8.43, 18.261], [2.678, 2.109, 22.622], [4.609, 10.133, 18.734], [8.124, 4.39, 21.074], [6.328, 9.414, 22.874], [9.801, 4.671, 23.007], [8.054, 7.454, 26.186], [2.71, 7.432, 22.696], [9.798, 3.493, 26.564], [2.855, 1.868, 16.912], [2.61, 0.755, 21.072], [1.049, 7.454, 26.187], [2.91, 4.638, 22.924], [9.799, 6.302, 26.615], [9.803, 10.116, 25.088], [9.802, 1.05, 26.616], [1.05, 5.982, 24.799], [4.455, 8.683, 22.435], [9.029, 5.087, 14.125], [3.048, 5.883, 19.119], [9.629, 5.786, 21.261], [2.802, 3.496, 26.566], [1.052, 2.201, 26.193], [5.807, 5.724, 12.032], [2.875, 9.99, 22.908], [9.24, 3.029, 18.833], [5.85, 1.45, 18.843], [8.61, 10.107, 16.876], [4.595, 4.408, 20.813], [2.421, 7.387, 18.824], [1.745, 1.298, 15.207], [10.091, 6.053, 14.759], [5.334, 0.23, 14.065], [7.679, 2.226, 19.117], [9.682, 6.206, 16.496], [2.964, 0.764, 18.704], [4.579, 0.445, 16.662], [7.598, 7.571, 13.201], [3.778, 3.02, 15.52], [1.29, 2.866, 17.616], [6.419, 9.144, 18.321], [8.093, 0.926, 17.836], [3.063, 0.88, 12.858], [0.36, 0.682, 12.73], [4.957, 2.939, 19.4], [5.918, 0.561, 15.521], [1.019, 7.496, 17.734], [1.025, 5.003, 21.121], [3.95, 3.243, 18.139], [1.18, 5.424, 14.306], [6.171, 7.386, 12.25], [1.607, 3.18, 13.048], [1.673, 1.507, 13.533], [3.301, 9.332, 14.539], [4.855, 6.96, 21.429], [4.955, 8.039, 13.115], [9.508, 6.517, 19.268], [1.266, 2.341, 20.462], [7.991, 9.001, 20.438], [3.818, 9.647, 13.083], [0.351, 2.231, 18.925], [4.232, 9.822, 20.699], [5.266, 3.464, 14.792], [0.111, 0.694, 18.604], [7.554, 8.16, 19.067]]}, "structure_after_r2SCAN": {"cell_angstrom": [10.5, 10.5, 32.0], "elements": "O Si Si O O Si Si O O Si O O Si O O O O O Si O O O O O O O O O Si O O Si O O O Si Si O O O Si O O O Si O O Si O O Si Si Si O Si O O O O Si O O Si Si Si O Si Si O O O O Hf Hf O Hf Hf O O O Hf Hf O O O O O O O O O O Hf O O O Hf Hf Hf O O O O O O Hf O Hf O O O O O O O O O Hf Hf Hf O O O Hf O O O Hf O O Hf Hf Hf O O Hf O O Hf O O Hf O Hf O O O O V O V O V O V O O O O O O O O O O V V O O O O V O V O O O O O O V V O V O V", "tags": "100010111110100100110000101010101110111100001000010111000110101000100110121112112212122212122221121221112221121211222221211111121211212222111122111111111111111111111111111111111111111111", "positions_angstrom": [[10.227, 0.145, 10.099], [2.773, 7.508, 6.266], [5.548, 6.995, 7.07], [3.584, 1.217, 8.011], [7.462, 10.122, 15.562], [3.217, 6.475, 8.776], [9.947, 5.429, 10.816], [8.667, 1.636, 11.754], [2.825, 10.089, 9.917], [2.426, 8.632, 10.553], [8.493, 2.436, 9.305], [2.497, 7.604, 7.865], [9.701, 0.369, 11.624], [8.548, 8.969, 6.108], [0.393, 4.509, 6.844], [10.146, 7.623, 13.755], [6.854, 7.806, 7.582], [10.115, 5.268, 9.207], [4.068, 0.46, 9.317], [3.257, 5.344, 12.622], [9.142, 8.653, 8.678], [6.147, 5.694, 6.308], [2.276, 0.732, 5.878], [8.913, 0.657, 7.645], [0.868, 5.311, 11.58], [10.33, 0.14, 5.5], [7.376, 0.119, 9.913], [8.212, 4.478, 7.552], [10.19, 7.319, 17.668], [4.796, 1.503, 5.728], [9.019, 4.196, 11.288], [2.027, 4.667, 6.798], [3.136, 7.177, 10.247], [6.572, 8.173, 10.722], [4.759, 1.808, 9.969], [0.05, 9.358, 9.098], [5.338, 3.297, 9.685], [0.898, 8.373, 10.06], [2.599, 8.834, 12.151], [9.999, 10.774, 15.774], [6.69, 4.342, 7.009], [7.545, 0.778, 5.384], [4.416, 7.71, 6.113], [2.776, 3.269, 6.388], [6.085, 9.7, 10.323], [5.593, 3.934, 8.151], [2.401, 5.958, 5.83], [9.656, 5.201, 7.66], [9.346, 6.672, 7.049], [5.115, 10.152, 11.498], [8.824, 0.057, 6.113], [1.745, 4.852, 12.854], [9.115, 7.892, 12.527], [9.093, 9.44, 12.102], [1.202, 10.078, 6.206], [2.55, 5.073, 8.286], [4.798, 6.534, 8.43], [9.3, 6.846, 11.294], [4.297, 4.307, 10.435], [6.364, 1.635, 6.141], [6.647, 3.331, 10.671], [6.475, 1.238, 7.724], [8.2, 2.9, 10.829], [3.366, 1.736, 6.495], [7.773, 1.135, 8.707], [0.888, 9.844, 7.796], [4.582, 4.695, 11.983], [8.456, 7.984, 7.374], [6.737, 3.186, 5.896], [5.044, 3.459, 12.917], [5.154, 9.776, 8.988], [1.851, 8.677, 5.612], [4.822, 3.374, 22.39], [4.785, 2.462, 26.02], [2.15, 7.898, 20.126], [8.305, 3.269, 22.383], [1.285, 9.054, 22.269], [3.034, 1.314, 26.444], [10.088, 2.441, 22.33], [7.96, 7.029, 21.81], [3.032, 10.38, 24.916], [6.537, 10.378, 24.914], [5.833, 5.073, 15.006], [4.784, 3.715, 24.438], [6.788, 3.961, 19.034], [6.536, 9.006, 26.384], [10.035, 9.004, 26.396], [8.295, 8.967, 24.433], [6.597, 2.363, 15.206], [3.032, 6.566, 26.445], [1.336, 10.312, 20.792], [4.784, 0.991, 24.629], [10.032, 5.125, 24.92], [8.284, 6.243, 24.625], [6.535, 1.313, 26.443], [8.111, 1.928, 20.424], [8.441, 8.914, 22.335], [4.784, 7.713, 26.016], [3.167, 6.177, 21.146], [1.276, 8.967, 24.433], [8.287, 3.717, 24.436], [10.006, 10.076, 22.847], [10.315, 7.753, 21.945], [6.516, 2.364, 22.519], [1.283, 0.994, 24.627], [3.031, 5.126, 24.923], [4.783, 6.24, 24.63], [1.204, 3.569, 22.264], [6.404, 4.912, 22.762], [6.536, 3.755, 26.391], [4.545, 2.251, 20.57], [8.286, 0.994, 24.624], [9.203, 8.687, 17.505], [6.988, 7.0, 19.205], [1.283, 3.716, 24.44], [3.03, 9.006, 26.384], [6.534, 6.565, 26.443], [8.286, 2.461, 26.018], [6.534, 5.127, 24.92], [6.602, 5.821, 20.944], [4.785, 8.965, 24.433], [3.929, 8.648, 18.058], [2.9, 2.372, 22.436], [4.89, 10.325, 18.591], [8.349, 4.655, 20.877], [6.556, 9.656, 22.694], [10.031, 4.942, 22.828], [8.286, 7.713, 26.016], [2.906, 7.695, 22.469], [10.03, 3.753, 26.394], [3.035, 2.027, 16.829], [2.846, 0.981, 20.903], [1.281, 7.714, 26.017], [3.152, 4.908, 22.737], [10.031, 6.561, 26.445], [10.034, 10.375, 24.918], [10.034, 1.31, 26.445], [1.282, 6.242, 24.629], [4.683, 8.925, 22.275], [9.09, 5.172, 14.091], [3.348, 6.086, 18.93], [9.858, 6.044, 21.102], [3.034, 3.756, 26.396], [1.283, 2.46, 26.022], [5.828, 5.747, 11.949], [3.108, 10.25, 22.732], [9.462, 3.272, 18.656], [6.059, 1.695, 18.684], [8.806, 10.378, 16.712], [4.844, 4.642, 20.625], [2.699, 7.572, 18.579], [1.915, 1.39, 15.106], [10.174, 6.127, 14.711], [5.44, 0.263, 13.909], [7.871, 2.485, 18.938], [9.781, 6.352, 16.428], [3.205, 0.943, 18.572], [4.816, 0.602, 16.511], [7.648, 7.586, 13.194], [3.916, 3.203, 15.427], [1.462, 3.021, 17.428], [6.733, 9.427, 18.14], [8.274, 1.225, 17.617], [3.108, 0.923, 12.741], [0.393, 0.72, 12.696], [5.16, 3.188, 19.248], [6.093, 0.694, 15.33], [1.257, 7.622, 17.509], [1.251, 5.25, 20.926], [4.12, 3.44, 18.0], [1.248, 5.465, 14.274], [6.22, 7.39, 12.243], [1.665, 3.23, 12.967], [1.735, 1.562, 13.454], [3.366, 9.464, 14.519], [5.079, 7.194, 21.287], [5.014, 8.088, 13.068], [9.68, 6.862, 19.12], [1.466, 2.562, 20.281], [8.268, 9.24, 20.268], [3.873, 9.725, 13.046], [0.526, 2.432, 18.773], [4.49, 10.045, 20.534], [5.385, 3.596, 14.657], [0.241, 0.893, 18.477], [7.84, 8.395, 18.902]]}, "notes_on_the_results": {"note": "This is one small cell. Its step scatters from cell to cell by 0.6 to 1.2 V, depending on the layer, so only the mean of many is a prediction. A state's shares are as the DFT code divides it among the atoms, and another division would give other shares. In 27 of the 111 cells in the mean, cutting 3 bonds or fewer would part the two films. The other 84 have a mean shift of −0.61 ± 0.08 V."}, "run_times": ["melt and quench of 2 cells with the learned potential PET-MAD, 64 runs (186 atoms): 2,496 to 8,073 s each on 4 vCPUs (AMD EPYC, Intel Xeon).", "r²SCAN relaxation, 127 runs (186 atoms): 136 to 1,476 s each on 16 vCPUs (AMD EPYC, Intel Xeon).", "HSE06 single point, 4 runs (186 atoms): 783 to 1,793 s each on 16 vCPUs (AMD EPYC, Intel Xeon)."]}